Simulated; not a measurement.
{"formula": "C17H18N2O2", "space_group": "P-1", "property": "relaxed structure and formation energy", "method": {"name": "r²SCAN+rVV10", "program": "dft", "known_error": "On molecular and organic crystals with hydrogen in our tests, none with a Hubbard U, it put 14 formation energies 0.1 eV per atom below their measured enthalpies, and made volumes 5% too small, on average. Its competing phases and elements may have used any of our builds. Put on one zero, their energies agreed within 0.13 meV per atom in nine of ten, but about one magnetic run in fifty ended in another state."}, "notes": ["The hull is built from a list of measured and predicted phases of these elements, in the same method. Most of those were relaxed by a learned potential and then loosely by DFT, which in a few left the potential's cell as it was.", "The formation energy leaves out zero-point energy, which matters with so much hydrogen.", "The cohesive energy is relative to free atoms, and not to free molecules.", "An organic compound can lie far above the hull and still keep, since its bonds change only over high barriers.", "The groups are judged by their atoms' distances, and leave out bonds to metals.", "A label such as C1 counts that element's sites, in the structure's order.", "The formation energy is relative to graphite, H₂ molecules, O₂ molecules and N₂ molecules.", "Our list of phases has no other structure of this formula, so none was compared.", "In a crystal of molecules, the gap in r²SCAN+rVV10 was typically 35 to 45% narrower than by G₀W₀ in our tests."], "structure": {"cell": {"a": 5.43, "b": 11.361, "c": 11.847, "alpha": 72.1, "beta": 84.77, "gamma": 83.8}, "sites": [["C", "2i", 0.013, 0.1452, 0.1068], ["C", "2i", 0.0108, 0.4863, 0.3585], ["C", "2i", 0.0721, 0.3551, 0.9651], ["C", "2i", 0.0608, 0.7086, 0.3384], ["C", "2i", 0.1009, 0.722, 0.9389], ["C", "2i", 0.0879, 0.3742, 0.3367], ["C", "2i", 0.122, 0.9568, 0.683], ["C", "2i", 0.1611, 0.5851, 0.3219], ["C", "2i", 0.2803, 0.0417, 0.6008], ["C", "2i", 0.3256, 0.9873, 0.8455], ["C", "2i", 0.318, 0.3589, 0.2783], ["C", "2i", 0.3279, 0.8655, 0.2138], ["C", "2i", 0.365, 0.814, 0.4214], ["C", "2i", 0.391, 0.569, 0.2639], ["C", "2i", 0.4521, 0.0938, 0.6427], ["C", "2i", 0.4773, 0.0655, 0.7657], ["C", "2i", 0.4688, 0.4568, 0.2422], ["H", "2i", -0.036, 0.6948, 0.4259], ["H", "2i", -0.0155, 0.4476, 0.9234], ["H", "2i", -0.0295, 0.2978, 0.3638], ["H", "2i", 0.0757, 0.2479, 0.728], ["H", "2i", 0.0535, 0.1057, 0.0335], ["H", "2i", 0.1695, 0.5019, 0.5966], ["H", "2i", 0.1199, 0.3103, 0.8956], ["H", "2i", 0.1358, 0.6832, 0.8646], ["H", "2i", 0.1831, 0.142, 0.1502], ["H", "2i", 0.2443, 0.3652, 0.0013], ["H", "2i", 0.2789, 0.7224, 0.9753], ["H", "2i", 0.2497, 0.0617, 0.5073], ["H", "2i", 0.2298, 0.8509, 0.4793], ["H", "2i", 0.3331, 0.9625, 0.9415], ["H", "2i", 0.3519, 0.5529, 0.8036], ["H", "2i", 0.3761, 0.2709, 0.2617], ["H", "2i", 0.4567, 0.7267, 0.476], ["H", "2i", 0.4901, 0.3553, 0.7664], ["O", "2i", 0.0377, 0.0966, 0.3457], ["O", "2i", 0.249, 0.8657, 0.1196], ["N", "2i", 0.1527, 0.9359, 0.8055], ["N", "2i", 0.2444, 0.7955, 0.3237]], "relaxed_in": "r²SCAN+rVV10", "before_relaxation": {"source": "a measured one from the Crystallography Open Database", "space_group": "P-1", "cell": {"a": 5.59, "b": 11.435, "c": 12.008, "alpha": 72.66, "beta": 85.02, "gamma": 83.84}, "sites": [["C", "2i", 0.0142, 0.1431, 0.1113], ["C", "2i", 0.0349, 0.4882, 0.3578], ["C", "2i", 0.0803, 0.3475, 0.9717], ["C", "2i", 0.0858, 0.7103, 0.3319], ["C", "2i", 0.0917, 0.7261, 0.9352], ["C", "2i", 0.1087, 0.3744, 0.3415], ["C", "2i", 0.1221, 0.9566, 0.6828], ["C", "2i", 0.182, 0.5846, 0.3203], ["C", "2i", 0.2752, 0.0424, 0.6031], ["C", "2i", 0.3185, 0.9877, 0.8437], ["C", "2i", 0.3315, 0.3552, 0.289], ["C", "2i", 0.3467, 0.8655, 0.211], ["C", "2i", 0.3838, 0.8128, 0.4159], ["C", "2i", 0.4044, 0.5645, 0.2683], ["C", "2i", 0.4396, 0.0944, 0.6452], ["C", "2i", 0.4649, 0.0656, 0.767], ["C", "2i", 0.4787, 0.4504, 0.2518], ["H", "2i", 0.0029, 0.6992, 0.4083], ["H", "2i", 0.0053, 0.4285, 0.9377], ["H", "2i", 0.0071, 0.3112, 0.3661], ["H", "2i", 0.032, 0.2534, 0.7262], ["H", "2i", 0.0543, 0.1089, 0.0465], ["H", "2i", 0.1153, 0.4999, 0.6054], ["H", "2i", 0.1191, 0.3071, 0.912], ["H", "2i", 0.1212, 0.689, 0.8718], ["H", "2i", 0.1623, 0.1427, 0.148], ["H", "2i", 0.2252, 0.3534, 0.0064], ["H", "2i", 0.2445, 0.7249, 0.9683], ["H", "2i", 0.2607, 0.0618, 0.5229], ["H", "2i", 0.2682, 0.8445, 0.4671], ["H", "2i", 0.3334, 0.97, 0.9237], ["H", "2i", 0.3708, 0.5617, 0.7845], ["H", "2i", 0.3826, 0.2789, 0.2785], ["H", "2i", 0.4659, 0.7365, 0.4609], ["H", "2i", 0.4935, 0.3724, 0.7563], ["O", "2i", 0.0307, 0.0965, 0.3474], ["O", "2i", 0.2702, 0.8669, 0.1182], ["N", "2i", 0.1503, 0.9358, 0.8031], ["N", "2i", 0.2671, 0.7955, 0.3182]]}}, "values": {"formation_energy_eV_per_atom": -0.157, "energy_above_hull_meV_per_atom": 151, "cohesive_energy_eV_per_atom": 4.99, "band_gap_eV": 2.81, "gap_is_direct": false, "least_direct_gap_eV": 3.12, "density_g_per_cm3": 1.36, "volume_Å3_per_atom": 8.85, "magnetic_order": "none", "covalent_groups_of_non_metals_per_formula_unit": {"C17H18N2O2": 1}, "dimensions_of_bonding": 0, "is_polar": false, "nearest_neighbours_Å": {"C–H": 1.08, "C–O": 1.23, "C–N": 1.35, "C–C": 1.36}, "neighbours": {"C1, C4 and C13": "2 H at 1.09 to 1.10 Å (107 to 110° apart), 1 N at 1.44 to 1.47 Å and 1 C at 1.50 to 1.52 Å (N–C–C 102 to 115°)", "C2, C6, C9, C11, C14 and C17": "1 H at 1.08 to 1.09 Å and 2 C at 1.36 to 1.44 Å (C–C–C 119 to 121°)", "C3": "3 H at 1.09 Å and 1 C at 1.52 Å", "C5": "2 H at 1.09 Å (108° apart) and 2 C at 1.52 Å (C–C–C 110°)", "C7 and C12": "1 O at 1.23 to 1.24 Å, 1 N at 1.37 to 1.42 Å and 1 C at 1.44 to 1.46 Å", "C8, C15 and C16": "3 C at 1.36 to 1.51 Å", "C10": "1 H at 1.09 Å, 1 N at 1.35 Å and 1 C at 1.36 Å (N–C–C 119°)", "H1, H2, H3, H4, H5, H6, H7, H8, H9, H10, H11, H12, H13, H14, H15, H16, H17 and H18": "1 C at 1.08 to 1.10 Å", "O1 and O2": "1 C at 1.23 to 1.24 Å", "N1 and N2": "3 C at 1.35 to 1.47 Å"}, "lowest_mixture_of_other_formulas": [{"formula": "C", "share_of_atoms": 0.385}, {"formula": "NH3·H2O", "space_group": "Pbca", "share_of_atoms": 0.359, "formation_energy_eV_per_atom": -0.675}, {"formula": "CH4", "space_group": "I-43m", "share_of_atoms": 0.256, "formation_energy_eV_per_atom": -0.258, "structure_is_from": "the Materials Project"}], "energy_above_that_mixture_meV_per_atom": 151}, "measured": ["Measured at 173 K: a = 5.590 Å, b = 11.435 Å, c = 12.008 Å, α = 72.66°, β = 85.02° and γ = 83.84° (Journal of the American Chemical Society, 2005; COD 4111393). The relaxed volume is 5.1% smaller. In the measured cell, the relaxed fractional coordinates put every atom but H within 0.16 Å of its measured place, and every H within 0.32 Å. A measured place of H is often rough, above all where it was found with X-rays, which hardly see H and put it too near the atom that it is bonded to."], "notes_on_the_results": {"notes": ["DFT reaches this structure both by itself and after a learned potential has taken the relaxation's first steps. No distortion of lower symmetry was looked for, except any that an order of spins or orbitals brings, so the crystal may be unstable against one.", "Its volume ends 5% smaller than in the measured structure from which it began. The calculation leaves out thermal and zero-point expansion.", "The strongest bonds, judged by their lengths, form separate C₁₇H₁₈O₂N₂ groups, and the shortest contact between those is H–H at 2.05 Å. Between atoms other than H it is C–O at 3.12 Å.", "No moments survive from a start with parallel spins.", "The band gap is indirect, from the zone-boundary point k = (0, 0.5, 0) to the zone-boundary point k = (0.5, 0, 0.5). The least direct gap lies at the zone-boundary point k = (0.5, 0, 0.5). Here k is in the reciprocal axes of the conventional cell."]}, "run_times": {"relaxation_and_ground_state": ["The learned potential PET-MAD, first guess at the structure, which DFT may not use (78 atoms): 65 s on 4 vCPUs (AMD EPYC).", "r²SCAN+rVV10 single point, 2 runs (78 atoms, spin-polarised): 23 s (12 k-points) and 23 s (16 k-points) on 16 vCPUs (AMD EPYC).", "r²SCAN+rVV10 relaxation, 4 runs (78 atoms): from 9 s (16 k-points, 2 steps) to 59 s (12 k-points, 13 steps) on 16 vCPUs, summing to 2.7 min.", "r²SCAN+rVV10 single point with band energies, 2 runs (78 atoms, 16 k-points): 33 s (bands at 60 k-points) and 45 s (bands at 81 k-points) on 16 vCPUs (Intel Xeon).", "Together these used 80 vCPU-minutes."]}}